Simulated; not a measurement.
{"formula": "Sr2Rh3AuBi4", "space_group": "P-4m2", "property": "Mössbauer parameters", "of": {"nucleus": "197Au"}, "method": {"name": "r²SCAN+rVV10", "program": "dft", "known_error": "Those of linear gold(I) were 11 to 38% too small, and those of square-planar gold(III) up to 1.9 mm/s off, most of all where the measured one is near zero."}, "notes": ["Spin–orbit coupling is left out, which can move the gradients at and beside Au and Bi. In our tests it moved some heavy elements' by next to nothing, and Bi's in Bi₂Se₃ by over half.", "The line was fitted to shifts from −1.47 to +2.45 mm/s, so one outside that range may be further off."], "values": {"sites": {"Au": {"isomer_shift_mm_per_s": null, "quadrupole_splitting_mm_per_s": 0.4, "Vzz_1e21_V_per_m2": 3.75, "asymmetry": 0, "Vzz_axis": "along c"}}}, "structure": {"cell": {"a": 4.836, "c": 10.541}, "sites": [["Sr", "2g", 0, 0.5, 0.2447], ["Rh", "1a", 0, 0, 0], ["Rh", "2g", 0, 0.5, 0.617], ["Au", "1b", 0.5, 0.5, 0], ["Bi", "1c", 0.5, 0.5, 0.5], ["Bi", "1d", 0, 0, 0.5], ["Bi", "2g", 0, 0.5, 0.8676]], "relaxed_in": "r²SCAN+rVV10", "starting_structure": "a calculated one from the Alexandria database"}, "ground_state": {"method": "r²SCAN+rVV10", "program": "dft", "energy_above_hull_meV_per_atom": 92, "magnetic_order": "none"}, "notes_on_the_results": {"notes": ["The parameters are for atoms at rest. Velocities are for the γ ray of 77.3 keV. The splitting has the sign of eQVzz, for the ground level's tabulated quadrupole moment Q of +547 mb (Stone, IAEA, INDC(NDS)-0833, 2021).", "At Au the isomer shift comes out as +2.67 mm/s.", "By Löwdin's projections in the DFT code, Au's d orbitals hold 9.67 electrons, and dxy + dx²−y² − (dxz + dyz)/2 − dz² is 0.00, with z along the axis of Vzz. These counts move charge from anions to cations, so they compare only between sites with like neighbours, and to about 0.03 electron. A positive imbalance makes Vzz more positive, but uneven p orbitals, which aren't counted, often outweigh it.", "The isomer shift is against a source in Pt, from the density at the nucleus by a straight line that is fitted to the measured shifts of 12 sites. It misses those by nearly a fifth of their range, so the shift isn't given as a value."]}, "run_times": {"this_property": ["r²SCAN+rVV10 single point with electric field gradients (10 atoms, 1,620 k-points): 3.6 min on 4 vCPUs (Intel Xeon).", "r²SCAN+rVV10 single point with electric field gradients on a coarser k-mesh as a check (10 atoms, 768 k-points): 53 s on 4 vCPUs (Intel Xeon).", "r²SCAN+rVV10 single point (10 atoms, 384 k-points): 44 s on 4 vCPUs (Intel Xeon).", "Together these used 21 vCPU-minutes."]}}